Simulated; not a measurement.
{"material": "amorphous SiO₂/largely crystalline HfO₂ with an oxide layer of 50% Gd and 50% La", "family": "dipole layers between amorphous silica and largely crystalline hafnia", "design": {"dopant": "La", "codopant": "Gd", "share": 50}, "added_cations_1e14_per_cm2": {"Gd": 3.63, "La": 3.63}, "method": "Learned potentials made this structure. NEP89 quenched the two films, and PET-MAD relaxed them, and then, with every mass set to 25 u, melted the middle of the stack at 5000 K, held it at 3200 K for 4.5 ps, cooled it to 1400 K in 9 ps and then to 100 K, and relaxed it. r²SCAN in VASP at 420 eV (PAW, Γ point, dipole correction) then relaxed it for up to 12 steps, towards 0.12 eV/Å. Atoms tagged 0 stayed where the potentials put them, and those tagged 2 moved as one body. A threshold shift is the vacuum step of a blank, which is the same stack with a layer of HfO₂, less this stack's. The learned potential is poor for open 4f shells, so it melted Y in place of Gd, and only the DFT relaxation tells the two apart. There Gd is trivalent, with its 4f electrons held in the core, so their levels are left out of the gap. Our DFT code has no PAW file of Eu, Gd or Yb with 4f in the core, so VASP calculated these cells. The undoped ones are our DFT code's.", "check_against_measurements": "This method missed its check: for six elements, differences between mean shifts were 0.32 V off, where 0.25 was allowed and predicting no change gives 0.44. That supports a large change's direction, and not its size. The other quantities are unchecked. Measured with Gd alone, in other stacks: about −0.35 V from a cap of unknown dose, though +0.11 V without the gate's silicon overlayer (Caraveo-Frescas et al., Applied Physics Letters, 2012).", "limits": "There is no silicon channel, gate metal or fixed charge, and the layer was put at the interface by hand. The potentials have no explicit long-range electrostatics. PET-MAD's energies favour large dipoles more than r²SCAN's do, so it probably exaggerates differences between layers. The slab's free faces can set its gap. The melt's height is fixed by an assumed volume for each oxide, which the added thickness mostly repeats.", "note": "This is one small glass. Its step scatters from glass to glass by 0.6 to 1.2 V, depending on the layer, so only the mean of many is a prediction. A state's shares are of its weight inside VASP's PAW spheres, and another division would give other shares.", "zero_of_the_shifts": "The blank only adds HfO₂ to HfO₂, which should shift nothing, yet its vacuum step lies 0.26 ± 0.05 V from that of the stack with no layer, for an unknown cause. So the zero of these shifts is unsure by about that much, and those from the blank were mostly more negative than the measured ones.", "threshold_shift_of_all_cells_V": {"mean": -0.617, "standard_error": 0.077, "cells": 128, "mean_from_the_stack_with_no_layer": -0.352}, "r2SCAN": {"vacuum_step_hafnia_less_silica_eV": -0.148, "slab_gap_eV": 3.974, "highest_filled_state_shares": {"Si": 0.0, "O": 0.88, "Hf": 0.02, "La": 0.05, "Gd": 0.05}, "lowest_empty_state_shares": {"Si": 0.14, "O": 0.3, "Hf": 0.0, "La": 0.01, "Gd": 0.55}, "threshold_shift_V": -1.874, "largest_force_left_eV_per_angstrom": 0.459, "dopants": {"Gd": {"effective_coordination_number": 4.46, "oxygen_bond_angstrom": 2.222, "share_of_its_oxygens_on_Si": 0.67, "share_of_its_oxygens_on_Hf": 0.28}, "La": {"effective_coordination_number": 5.29, "oxygen_bond_angstrom": 2.412, "share_of_its_oxygens_on_Si": 0.56, "share_of_its_oxygens_on_Hf": 0.39}}, "Si_O_Si_bridges": 41, "oxygens_on_one_Si": 14, "O_O_bonds": 0}, "structure_from_the_learned_potentials": {"cell_angstrom": [10.5, 10.5, 29.0], "elements": "Si O Si O Si O Si Si O O O Si O Si O O O Si O O O O Si O Si O O O O Si O O O O O O Si Si Si Si Si O O O O O Si O O O O O O O O O Si O O O Si Si O O O Si O Si O O Si Si O O Hf Hf O O Hf O Hf O O O O Hf Hf O Hf O Hf O O Hf O O O O O Hf O Hf O O O O Hf O O O O Hf O O Hf O O Hf Hf O O Hf O Hf Hf O Hf O O O Hf O O O Hf O O O O O O Hf Hf O O La La Gd La O O O Gd O O Gd O O O O O O La Gd", "tags": "01010000111111011111110110011001001011101000011110000010000101001101001012122112212112211222111221112121111122121111221112221212122122122212122211111111111111111111", "positions_angstrom": [[3.743, 9.258, 7.117], [5.185, 3.044, 10.935], [0.996, 9.025, 6.276], [3.441, 1.217, 10.546], [5.669, 6.847, 7.283], [3.729, 0.395, 7.331], [1.188, 6.043, 5.956], [9.689, 3.949, 5.725], [8.206, 8.323, 10.157], [3.223, 9.724, 12.324], [0.77, 2.112, 10.056], [9.812, 1.45, 9.604], [1.306, 7.328, 9.861], [1.306, 3.567, 10.465], [6.398, 7.084, 8.708], [9.641, 0.566, 13.699], [5.053, 2.922, 13.906], [5.227, 3.744, 12.559], [0.277, 4.69, 9.82], [9.528, 0.06, 10.358], [7.185, 1.008, 14.466], [3.646, 8.384, 14.592], [3.985, 4.706, 6.078], [6.736, 6.526, 13.492], [2.919, 9.644, 13.945], [5.349, 4.508, 5.152], [6.988, 3.467, 6.986], [8.832, 2.617, 10.136], [1.287, 9.703, 14.174], [10.188, 5.199, 8.391], [9.614, 4.097, 7.352], [9.968, 8.462, 12.076], [8.946, 6.193, 8.675], [3.477, 3.138, 6.316], [1.059, 1.797, 14.975], [4.702, 2.614, 8.398], [8.173, 10.41, 13.813], [7.536, 5.662, 12.421], [3.958, 2.586, 9.921], [4.295, 1.884, 7.013], [0.726, 0.734, 13.844], [2.595, 9.152, 5.968], [4.532, 5.652, 7.328], [8.241, 4.316, 5.02], [0.747, 9.041, 7.886], [2.784, 3.674, 9.79], [2.522, 4.946, 13.079], [7.326, 5.848, 10.736], [5.643, 4.735, 16.358], [8.18, 1.117, 5.981], [0.695, 7.567, 5.609], [9.844, 1.242, 7.991], [0.072, 10.287, 5.787], [0.232, 5.026, 5.139], [1.664, 9.91, 10.199], [2.716, 5.594, 5.553], [6.854, 4.629, 5.834], [5.634, 1.477, 6.201], [7.288, 1.22, 8.392], [7.798, 9.983, 12.262], [9.772, 1.103, 6.339], [8.909, 9.348, 11.24], [5.046, 8.304, 6.781], [3.22, 8.6, 8.51], [1.48, 4.141, 11.985], [7.747, 6.911, 9.579], [6.85, 6.189, 6.344], [1.714, 8.672, 9.156], [0.929, 5.877, 7.567], [10.278, 2.436, 5.541], [2.4, 0.229, 11.358], [7.044, 1.832, 6.896], [7.003, 4.721, 19.977], [3.104, 2.994, 21.968], [5.519, 1.231, 18.595], [1.855, 6.486, 23.554], [5.959, 4.741, 23.978], [4.016, 4.828, 12.377], [2.855, 9.959, 19.798], [0.709, 4.737, 23.981], [1.856, 2.989, 23.554], [4.235, 1.241, 20.259], [8.354, 2.988, 21.968], [4.235, 8.207, 20.299], [9.519, 8.301, 20.259], [9.767, 8.237, 22.45], [7.106, 2.989, 23.555], [1.56, 2.732, 18.17], [2.866, 2.961, 19.834], [0.711, 8.237, 23.974], [4.518, 8.241, 22.45], [5.633, 9.99, 22.165], [4.283, 4.72, 20.302], [5.585, 4.713, 18.484], [8.846, 6.152, 15.689], [0.711, 1.239, 23.977], [8.353, 6.492, 21.968], [1.718, 1.232, 20.21], [0.901, 7.91, 16.532], [5.55, 8.232, 18.597], [3.152, 4.742, 23.926], [8.241, 6.478, 19.808], [0.381, 6.485, 22.165], [1.571, 5.227, 17.113], [1.777, 8.009, 19.593], [7.016, 8.217, 20.04], [8.102, 9.965, 19.814], [9.79, 6.47, 18.441], [0.384, 2.989, 22.164], [3.102, 9.988, 21.966], [9.502, 1.242, 20.324], [9.768, 4.737, 22.451], [1.722, 4.772, 19.879], [7.0, 1.258, 20.026], [0.282, 1.224, 18.755], [1.798, 6.398, 13.153], [8.403, 1.242, 23.926], [1.854, 9.987, 23.551], [0.226, 8.399, 18.327], [9.53, 2.949, 18.287], [4.218, 9.972, 18.344], [9.768, 1.24, 22.45], [5.96, 1.239, 23.98], [7.104, 6.49, 23.553], [8.132, 3.011, 19.805], [3.153, 8.239, 23.925], [2.975, 6.404, 19.924], [3.152, 1.241, 23.919], [4.146, 6.418, 18.302], [8.4, 4.74, 23.923], [4.518, 4.74, 22.451], [9.501, 4.691, 20.296], [8.403, 8.24, 23.926], [8.352, 9.991, 21.969], [0.291, 4.623, 18.435], [5.632, 2.99, 22.166], [3.103, 6.49, 21.968], [5.961, 8.242, 23.977], [5.256, 1.458, 16.524], [0.379, 9.988, 22.164], [5.403, 7.982, 16.575], [4.52, 1.239, 22.449], [7.106, 9.989, 23.555], [5.632, 6.491, 22.163], [3.543, 0.454, 14.668], [9.969, 7.6, 14.625], [2.959, 2.544, 15.893], [6.816, 6.517, 15.71], [2.929, 6.635, 16.057], [6.81, 4.156, 12.47], [4.207, 3.036, 18.336], [8.052, 9.084, 14.763], [0.361, 6.516, 11.528], [1.428, 1.063, 12.377], [9.46, 10.06, 18.272], [6.558, 2.832, 15.594], [6.687, 9.983, 18.212], [9.128, 5.731, 12.611], [6.788, 2.963, 18.114], [1.471, 10.132, 18.287], [2.67, 4.464, 14.594], [6.827, 6.481, 18.217], [5.531, 9.922, 15.442], [7.007, 3.122, 9.498]]}, "structure_after_r2SCAN": {"cell_angstrom": [10.5, 10.5, 29.0], "elements": "Si O Si O Si O Si Si O O O Si O Si O O O Si O O O O Si O Si O O O O Si O O O O O O Si Si Si Si Si O O O O O Si O O O O O O O O O Si O O O Si Si O O O Si O Si O O Si Si O O Hf Hf O O Hf O Hf O O O O Hf Hf O Hf O Hf O O Hf O O O O O Hf O Hf O O O O Hf O O O O Hf O O Hf O O Hf Hf O O Hf O Hf Hf O Hf O O O Hf O O O Hf O O O O O O Hf Hf O O La La Gd La O O O Gd O O Gd O O O O O O La Gd", "tags": "01010000111111011111110110011001001011101000011110000010000101001101001012122112212112211222111221112121111122121111221112221212122122122212122211111111111111111111", "positions_angstrom": [[3.743, 9.258, 7.117], [5.151, 2.818, 10.948], [0.996, 9.025, 6.276], [3.469, 1.018, 10.361], [5.669, 6.847, 7.283], [3.729, 0.395, 7.331], [1.188, 6.043, 5.956], [9.689, 3.949, 5.725], [8.193, 8.141, 10.251], [3.442, 9.488, 12.134], [0.77, 1.958, 10.078], [9.809, 1.316, 9.616], [1.334, 7.196, 9.739], [1.287, 3.418, 10.456], [6.398, 7.084, 8.708], [9.94, 0.275, 13.666], [5.232, 2.652, 13.874], [5.293, 3.494, 12.534], [0.292, 4.562, 9.771], [9.562, -0.144, 10.236], [7.494, 0.664, 14.436], [3.95, 8.025, 14.35], [3.985, 4.706, 6.078], [6.784, 6.246, 13.339], [3.217, 9.309, 13.76], [5.349, 4.508, 5.152], [6.988, 3.467, 6.986], [8.844, 2.432, 10.264], [1.592, 9.383, 14.036], [10.188, 5.199, 8.391], [9.614, 4.097, 7.352], [10.13, 8.311, 11.998], [8.946, 6.193, 8.675], [3.477, 3.138, 6.316], [1.367, 1.36, 15.108], [4.702, 2.614, 8.398], [8.486, 10.095, 13.783], [7.57, 5.414, 12.245], [3.953, 2.455, 9.886], [4.295, 1.884, 7.013], [1.021, 0.438, 13.86], [2.595, 9.152, 5.968], [4.532, 5.652, 7.328], [8.241, 4.316, 5.02], [0.747, 9.041, 7.886], [2.767, 3.534, 9.79], [2.561, 4.711, 13.097], [7.244, 5.607, 10.579], [5.935, 4.352, 16.185], [8.18, 1.117, 5.981], [0.695, 7.567, 5.609], [9.844, 1.242, 7.991], [0.072, 10.287, 5.787], [0.232, 5.026, 5.139], [1.63, 9.763, 10.244], [2.716, 5.594, 5.553], [6.854, 4.629, 5.834], [5.634, 1.477, 6.201], [7.288, 1.22, 8.392], [7.975, 9.816, 12.254], [9.772, 1.103, 6.339], [9.025, 9.173, 11.2], [5.046, 8.304, 6.781], [3.22, 8.6, 8.51], [1.5, 3.966, 11.985], [7.714, 6.803, 9.571], [6.85, 6.189, 6.344], [1.71, 8.598, 9.134], [0.929, 5.877, 7.567], [10.278, 2.436, 5.541], [2.536, 0.048, 11.299], [7.044, 1.832, 6.896], [7.436, 4.25, 19.717], [3.518, 2.491, 21.67], [5.932, 0.752, 18.375], [2.269, 5.983, 23.256], [6.372, 4.238, 23.68], [4.064, 4.571, 12.419], [3.282, 9.47, 19.538], [1.122, 4.234, 23.683], [2.27, 2.485, 23.256], [4.654, 0.753, 19.997], [8.767, 2.485, 21.67], [4.652, 7.762, 20.024], [9.936, 7.817, 19.978], [10.181, 7.733, 22.152], [7.519, 2.486, 23.257], [1.969, 2.4, 17.922], [3.284, 2.476, 19.599], [1.125, 7.734, 23.676], [4.932, 7.737, 22.152], [6.046, 9.487, 21.867], [4.671, 4.237, 20.007], [5.974, 4.275, 18.298], [9.23, 5.72, 15.408], [1.124, 0.736, 23.679], [8.766, 5.988, 21.67], [2.134, 0.765, 19.885], [1.326, 7.451, 16.345], [5.959, 7.772, 18.411], [3.565, 4.239, 23.628], [8.635, 6.024, 19.539], [0.795, 5.982, 21.867], [2.302, 5.289, 17.715], [2.206, 7.597, 19.439], [7.453, 7.755, 19.794], [8.537, 9.501, 19.533], [10.196, 5.982, 18.218], [0.797, 2.486, 21.866], [3.516, 9.485, 21.668], [9.934, 0.741, 20.016], [10.182, 4.234, 22.153], [2.08, 4.164, 19.926], [7.429, 0.789, 19.761], [0.721, 0.763, 18.447], [1.894, 6.19, 13.148], [8.816, 0.739, 23.628], [2.268, 9.484, 23.253], [0.677, 7.913, 18.173], [9.968, 2.504, 18.073], [4.644, 9.518, 18.073], [10.182, 0.736, 22.152], [6.374, 0.736, 23.682], [7.518, 5.986, 23.255], [8.544, 2.517, 19.535], [3.566, 7.736, 23.627], [3.288, 5.851, 19.56], [3.566, 0.737, 23.621], [4.697, 5.998, 18.138], [8.813, 4.237, 23.625], [4.932, 4.237, 22.153], [9.914, 4.206, 20.031], [8.817, 7.736, 23.628], [8.766, 9.487, 21.671], [0.725, 4.173, 18.425], [6.046, 2.486, 21.868], [3.517, 5.986, 21.67], [6.375, 7.738, 23.679], [5.624, 1.038, 16.339], [0.793, 9.485, 21.866], [5.688, 7.552, 16.372], [4.934, 0.736, 22.151], [7.52, 9.486, 23.257], [6.045, 5.988, 21.865], [3.868, 0.101, 14.492], [10.359, 7.307, 14.567], [3.424, 2.152, 15.718], [7.177, 6.117, 15.546], [3.411, 6.338, 15.959], [6.873, 3.89, 12.275], [4.636, 2.571, 18.104], [8.38, 8.727, 14.662], [0.465, 6.356, 11.454], [1.702, 0.913, 12.415], [9.909, 9.562, 18.012], [6.978, 2.477, 15.525], [7.11, 9.526, 17.968], [9.16, 5.488, 12.32], [7.209, 2.509, 17.861], [1.902, 9.65, 18.022], [2.704, 4.207, 14.615], [7.269, 6.042, 17.965], [5.84, 9.513, 15.286], [7.051, 3.107, 9.62]]}, "run_times": ["melt and quench of 2 cells with the learned potential PET-MAD, 64 runs (164 atoms): 2,233 to 5,214 s each on 4 vCPUs (AMD EPYC, Intel Xeon).", "r²SCAN relaxation in VASP, 128 runs (164 atoms): 1,324 to 6,794 s each on 16 vCPUs (AMD EPYC, Intel Xeon).", "HSE06 single point in VASP, 4 runs (164 atoms): 1,535 to 2,508 s each on 16 vCPUs (AMD EPYC)."]}